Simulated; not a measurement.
{"formula": "CaAgZn", "space_group": "Imm2", "property": "plasma frequency and Fermi velocity", "method": {"name": "r²SCAN", "program": "The DFT code and BoltzTraP2 26.3.1", "known_error": "In our tests on 28 metals, its plasma frequencies missed the measured ones by 13% in the median and were mostly too high, most of all in the magnets Fe and FeSn, at 1.7 and 2.6 times the measured."}, "notes": ["BoltzTraP2 interpolated the bands from 1619 irreducible k-points. The sums over the Fermi surface are at 300 K, without spin–orbit coupling. The plasma frequency is Drude's, unscreened. All electrons are taken to have one mean free path λ, which isn't calculated. Correlations that make electrons heavier are left out."], "values": {"plasma_frequency_eV": 4.84, "rms_fermi_velocity_1e5_m_per_s": 5.91, "resistivity_times_mean_free_path_1e-16_ohm_m2": 13.9, "lowest_plasma_frequency_eV": 4.23, "highest_plasma_frequency_eV": 5.88, "resistivity_times_mean_free_path_along_best_axis_1e-16_ohm_m2": 10.3, "resistivity_times_mean_free_path_along_worst_axis_1e-16_ohm_m2": 17.8}, "structure": {"cell": {"a": 4.591, "b": 7.449, "c": 7.671}, "sites": [["Ca", "2a", 0, 0, 0], ["Ca", "2b", 0, 0.5, 0.1009], ["Ag", "4d", 0, 0.1976, 0.3895], ["Zn", "4d", 0, 0.3187, 0.7163]], "relaxed_in": "r²SCAN", "starting_structure": "a calculated one from the Open Quantum Materials Database"}, "ground_state": {"method": "r²SCAN", "program": "dft", "energy_above_hull_meV_per_atom": 0, "magnetic_order": "none"}, "notes_on_the_results": {"notes": ["The plasma frequency is 5.88 eV along a, 4.23 along c and 4.23 along b, with a root mean square of 4.84. On their own k-mesh, these sums have 0.56 states per eV and atom at the Fermi level.", "The resistivity times λ is 10.3 × 10⁻¹⁶ Ω m² along a, 15.8 along b and 17.8 along c, with a harmonic mean of 13.9."]}, "run_times": {"this_property": ["r²SCAN single point with band energies, 2 runs (6 atoms, 360 k-points): 25 s (bands at 106 k-points) and 37 s (bands at 231 k-points) on 4 vCPUs (AMD EPYC).", "r²SCAN single point with band energies, 5 runs (6 atoms, 360 k-points): from 15 s (bands at 698 k-points) to 27 s (bands at 1,619 k-points) on 16 vCPUs (AMD EPYC), summing to 90 s.", "BoltzTraP2, band interpolation and Boltzmann transport, 4 runs (6 atoms, 5 bands): from 6 s (106 irreducible k-points) to 16 s (1,619 irreducible k-points) on 4 vCPUs (AMD EPYC), summing to 36 s.", "Together these used 31 vCPU-minutes."]}}